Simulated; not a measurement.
{"material": "amorphous Si₅₈Ge₃₀Zr₁₂ oxide", "family": "silicate glasses and oxynitrides", "design": {"base": "Si", "second": "Ge", "second_percent": 30, "third": "Zr", "third_percent": 12, "fourth": null, "fourth_percent": 0, "nitrogen": 0}, "nominal_atomic_percent": {"Ge": 10.0, "O": 66.67, "Si": 19.33, "Zr": 4.0}, "method": "One cell of this glass, which learned potentials quenched from the melt and DFT then relaxed. One cell's values scatter about the glass's. Springs kept the hot anions from pairing. So fast a quench leaves more disorder than a real glass has, and the composition may really crystallise or unmix. VASP then calculated the cells in r²SCAN+rVV10 at one k-point, without spin. A cell counts as relaxed if no force is over 0.15 eV/Å. A learned potential proposes how the ions follow a strain or a field, and directions in which it slides are pinned. That can leave one cell's modulus a fifth too high. The moduli are Voigt's averages, an upper bound. Neighbours are counted within 1.32 times the cation's usual distance to its three nearest anions, and their means are over the cations. The mean bond length averages each kind of bond's median. The formation energy is from the elements' crystals and molecules, whose runs had their own cutoff and k-meshes, with no correction. The electrons' responses are plain r²SCAN's. The spectrum is of independent electrons on a finer mesh, with the empty bands raised by HSE06's shift. Tauc's line is fitted where α is 30,000 to 200,000 per cm, and no gap is given where it ends well below the cells' lowest transitions. The index is at 633 nm, from ε∞ in a finite field, with that spectrum's dispersion.", "check_against_measurements": {"summary": "Against measurements on dense films and bulk glasses of oxides and oxynitrides, this method's mean error, and its root-mean-square error in a change, were: density 1% low and 5% (45 cases); Young's modulus 18% low and 21% (29 cases); index 1% high and 3% (34 cases); dielectric constant κ 3% low and 37% (76 cases); Tauc gap 13% low and 23% (31 cases, and 1 with no value). Over amorphous materials of all sorts, they were 1% high and 2% for 50 bond lengths, and 1% high and 13% for 53 coordination numbers. No formation energy or thermal conductivity was compared.", "properties": {"density": {"bar": "met", "least_change_taken_as_resolved": "12%"}, "Young's modulus": {"bar": "missed, with an error in a change of 21% (23% among films), against a bar of 11% and 64% for predicting no change", "least_change_taken_as_resolved": "26%"}, "refractive index": {"bar": "missed, with an error in a change of 4.1% among films, against a bar of 3.5% and 19% for predicting no change", "least_change_taken_as_resolved": "7%"}, "dielectric constant κ": {"bar": "missed, with an error in a change of 37% (45% among films), against a bar of 15% and 90% for predicting no change", "least_change_taken_as_resolved": "57%"}, "Tauc gap": {"bar": "missed, with an error in a change of 23%, against a bar of 9% and 39% for predicting no change", "least_change_taken_as_resolved": "26%"}, "mean bond length": {"bar": "missed, with an error in a change of 2.7% among films, against a bar of 2% and 22% for predicting no change", "least_change_taken_as_resolved": "4%"}, "mean coordination number": {"bar": "missed, with an error in a change of 13% (15% among films), against a bar of 10% and 69% for predicting no change", "least_change_taken_as_resolved": "17%"}}}, "atoms_in_the_cell": {"Ge": 10, "O": 68, "Si": 20, "Zr": 4}, "density_g_per_cm3": 2.959, "youngs_modulus_gpa": 63.111, "mean_coordination": 4.176, "mean_bond_length_angstrom": 1.716, "formation_energy_ev_per_atom": -2.652, "bulk_modulus_gpa": 42.233, "shear_modulus_gpa": 25.226, "failures": [], "structure_from_the_learned_potential": {"cubic_cell_side_angstrom": 11.586, "positions_angstrom": {"Ge": [[6.77, 1.186, 7.217], [5.519, 4.248, 7.621], [1.422, 5.883, 3.845], [10.065, 3.229, 1.139], [5.876, 7.013, 9.324], [0.003, 3.651, 5.174], [9.788, 8.314, 7.573], [11.579, 6.667, 10.387], [8.791, 7.503, 5.125], [3.704, 4.201, 9.683]], "O": [[9.504, 9.005, 5.946], [2.065, 1.293, 0.626], [4.237, 9.462, 0.483], [0.33, 6.333, 0.489], [9.116, 5.968, 4.34], [0.854, 10.319, 4.438], [8.073, 1.306, 6.088], [1.899, 1.892, 3.169], [7.313, 2.822, 10.404], [2.032, 6.03, 5.465], [9.305, 8.639, 3.666], [3.854, 3.807, 7.925], [9.177, 6.751, 6.945], [2.525, 7.717, 7.375], [2.698, 3.667, 1.402], [10.115, 7.674, 10.493], [3.723, 1.666, 5.228], [3.411, 10.695, 5.289], [10.237, 2.562, 4.93], [4.917, 5.075, 1.752], [7.282, 4.878, 2.714], [2.525, 8.387, 4.695], [3.574, 3.798, 3.855], [9.113, 1.774, 1.229], [8.917, 9.278, 8.673], [6.268, 9.902, 10.326], [11.266, 0.145, 0.013], [5.416, 5.286, 9.181], [7.213, 7.328, 10.345], [7.036, 7.567, 5.211], [2.928, 10.155, 2.732], [8.928, 6.821, 1.847], [11.508, 8.153, 7.552], [2.046, 8.126, 1.35], [9.852, 2.724, 7.507], [1.635, 9.941, 8.313], [4.618, 2.927, 10.497], [9.798, 4.353, 2.425], [7.113, 0.304, 8.674], [6.111, 2.874, 1.156], [6.005, 0.754, 11.115], [4.536, 7.948, 9.929], [0.571, 4.38, 3.677], [1.519, 2.856, 5.593], [3.111, 0.419, 7.563], [11.123, 4.87, 6.289], [10.981, 8.621, 1.535], [3.851, 10.513, 9.617], [2.481, 5.053, 10.341], [6.193, 5.267, 6.396], [2.754, 5.971, 2.731], [8.41, 11.067, 10.829], [7.133, 5.018, 0.108], [9.966, 11.19, 2.925], [1.262, 7.725, 9.768], [4.496, 7.117, 5.754], [9.58, 4.016, 11.237], [11.207, 5.425, 9.233], [0.345, 7.047, 3.142], [6.482, 2.839, 7.678], [0.15, 2.846, 1.258], [8.663, 9.366, 1.078], [1.681, 0.466, 9.797], [8.304, 4.903, 9.144], [6.231, 7.566, 7.712], [5.506, 0.272, 6.457], [1.843, 10.363, 0.23], [10.385, 0.263, 6.061]], "Si": [[3.529, 4.597, 2.418], [5.999, 6.898, 6.255], [1.275, 0.201, 11.344], [8.094, 4.242, 10.588], [0.591, 7.505, 1.592], [5.968, 2.371, 11.193], [1.35, 8.361, 8.289], [2.65, 2.578, 4.453], [2.417, 9.94, 4.264], [2.789, 9.545, 1.234], [3.916, 0.372, 6.154], [9.457, 8.34, 2.063], [8.774, 5.509, 2.82], [6.372, 4.465, 1.443], [6.956, 11.411, 10.192], [1.66, 2.459, 1.65], [2.908, 7.339, 5.856], [2.58, 11.139, 8.816], [9.659, 1.723, 6.23], [4.677, 9.459, 10.51]], "Zr": [[8.501, 8.769, 10.581], [10.501, 10.477, 4.64], [9.6, 11.486, 0.985], [9.95, 4.753, 7.893]]}}, "structure_relaxed_by_dft": {"cubic_cell_side_angstrom": 11.544, "positions_angstrom": {"Ge": [[6.751, 1.162, 7.177], [5.492, 4.222, 7.596], [1.405, 5.868, 3.845], [10.039, 3.229, 1.112], [5.86, 6.978, 9.293], [0.001, 3.634, 5.149], [9.759, 8.293, 7.577], [0.021, 6.617, 10.358], [8.774, 7.468, 5.125], [3.645, 4.193, 9.629]], "O": [[9.48, 8.979, 5.948], [2.087, 1.282, 0.633], [4.234, 9.425, 0.484], [0.317, 6.284, 0.514], [9.101, 5.932, 4.34], [0.842, 10.285, 4.399], [8.049, 1.295, 6.04], [1.902, 1.899, 3.159], [7.271, 2.818, 10.354], [2.017, 5.989, 5.468], [9.284, 8.608, 3.669], [3.812, 3.799, 7.863], [9.138, 6.729, 6.936], [2.535, 7.69, 7.364], [2.704, 3.676, 1.393], [10.095, 7.629, 10.45], [3.733, 1.667, 5.206], [3.384, 10.651, 5.274], [10.203, 2.534, 4.897], [4.909, 5.095, 1.751], [7.265, 4.837, 2.717], [2.496, 8.342, 4.68], [3.573, 3.805, 3.847], [9.062, 1.789, 1.221], [8.884, 9.277, 8.659], [6.251, 9.854, 10.28], [11.228, 0.161, 0.032], [5.384, 5.254, 9.156], [7.198, 7.287, 10.321], [7.018, 7.54, 5.183], [2.924, 10.118, 2.718], [8.89, 6.796, 1.848], [11.475, 8.092, 7.539], [2.038, 8.088, 1.346], [9.812, 2.715, 7.482], [1.618, 9.913, 8.274], [4.568, 2.914, 10.438], [9.785, 4.34, 2.407], [7.107, 0.286, 8.632], [6.056, 2.868, 1.144], [5.968, 0.747, 11.06], [4.511, 7.906, 9.893], [0.578, 4.354, 3.647], [1.519, 2.849, 5.588], [3.104, 0.441, 7.533], [11.064, 4.876, 6.235], [10.941, 8.602, 1.526], [3.838, 10.479, 9.573], [2.408, 5.042, 10.282], [6.184, 5.239, 6.371], [2.744, 5.979, 2.739], [8.386, 11.03, 10.796], [7.114, 5.004, 0.11], [9.909, 11.166, 2.932], [1.277, 7.707, 9.762], [4.481, 7.081, 5.722], [9.555, 4.009, 11.163], [11.18, 5.392, 9.191], [0.322, 7.032, 3.149], [6.449, 2.808, 7.651], [0.166, 2.841, 1.22], [8.615, 9.336, 1.091], [1.669, 0.483, 9.756], [8.25, 4.906, 9.088], [6.209, 7.544, 7.682], [5.494, 0.233, 6.425], [1.838, 10.316, 0.212], [10.367, 0.252, 6.079]], "Si": [[3.524, 4.612, 2.413], [5.984, 6.867, 6.225], [1.277, 0.207, 11.305], [8.059, 4.235, 10.533], [0.582, 7.474, 1.594], [5.918, 2.366, 11.137], [1.358, 8.327, 8.276], [2.653, 2.583, 4.446], [2.403, 9.894, 4.244], [2.783, 9.504, 1.223], [3.908, 0.368, 6.126], [9.42, 8.313, 2.067], [8.752, 5.481, 2.821], [6.35, 4.452, 1.442], [6.936, 11.365, 10.151], [1.672, 2.462, 1.638], [2.897, 7.3, 5.843], [2.567, 11.112, 8.776], [9.632, 1.707, 6.21], [4.66, 9.419, 10.463]], "Zr": [[8.482, 8.73, 10.559], [10.454, 10.435, 4.638], [9.553, 11.458, 0.996], [9.91, 4.741, 7.855]]}}, "run_times": ["melt and quench on the learned potential PET-MAD-S 1.6 (with VASP's single points, to correct its pressure), 6 runs (99 to 102 atoms): 6,222 to 9,778 s each on 4 vCPUs (Intel Xeon).", "r²SCAN+rVV10 relaxation in VASP, 6 runs (99 to 102 atoms): 597 to 1,564 s each on 16 vCPUs (AMD EPYC, Intel Xeon).", "r²SCAN response to a field in VASP, 4 runs (99 to 102 atoms): 1,036 to 3,327 s each on 16 vCPUs (AMD EPYC, Intel Xeon).", "r²SCAN response to a field in VASP (again, by damped steps, as the Born charges had missed their sum rule), 2 runs (99 atoms): 2,023 to 2,431 s each on 16 vCPUs (AMD EPYC).", "r²SCAN+rVV10 force constants in VASP, 4 runs (99 to 102 atoms): 1,249 to 1,879 s each on 16 vCPUs (AMD EPYC).", "r²SCAN+rVV10 elastic constants in VASP, 5 runs (99 to 102 atoms): 1,702 to 2,942 s each on 16 vCPUs (AMD EPYC, Intel Xeon).", "HSE06 levels in VASP, 4 runs (99 to 102 atoms): 169 to 314 s each on 16 vCPUs (AMD EPYC, Intel Xeon).", "r²SCAN optical spectrum in VASP, 4 runs (99 to 102 atoms): 499 to 917 s each on 16 vCPUs (AMD EPYC, Intel Xeon).", "r²SCAN+rVV10 elastic constants in VASP, with no result: 3,984 s on 16 vCPUs (AMD EPYC)."]}